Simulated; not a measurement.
{"formula": "BiHfNbO6", "space_group": "P4_2nm", "property": "electric field gradients and quadrupole couplings", "method": {"name": "r²SCAN", "program": "dft", "known_error": "In our tests on 74 crystals, 83 quadrupole couplings of various elements lay typically 10% from the measured ones, and within 25% four times in five, though small ones can be far off."}, "notes": ["The gradients are for atoms at rest. Vzz is the tensor's principal value of largest size. A coupling is the size of eQVzz/h, for the isotope's tabulated quadrupole moment Q (Stone, IAEA, INDC(NDS)-0833, 2021, and for Bi arXiv:2503.19488). A site's number counts its element's sites in the structure's order. The gradients are calculated with harder PAW data than usual, which can change the gradients at elements other than Bi by about a tenth.", "Spin–orbit coupling is left out, which can move the gradients at and beside Bi and Hf. In our tests it moved some heavy elements' by next to nothing, and Bi's in Bi₂Se₃ by over half.", "The remaining notes are on the crystal's structure and ground state.", "With spin–orbit coupling a gap in r²SCAN is usually too narrow, so it needn't be nearer the real one than the gap without."], "caution": "Some of these results are doubtful; see the notes after them.", "values": {"sites": {"Bi": {"Vzz_1e21_V_per_m2": -12.8, "asymmetry": 0.73, "Vzz_axis": "at right angles to c (towards a neighbouring O)", "isotope": "209Bi", "quadrupole_coupling_size_MHz": 130, "highest_NQR_line_MHz": 20.8}, "Hf": {"Vzz_1e21_V_per_m2": -9.22, "asymmetry": 0.73, "isotope": "177Hf", "quadrupole_coupling_size_MHz": 751, "highest_NQR_line_MHz": 152}, "Nb": {"Vzz_1e21_V_per_m2": -3.85, "asymmetry": 0.37, "isotope": "93Nb", "quadrupole_coupling_size_MHz": 29.8, "highest_NQR_line_MHz": 4.91}, "O1": {"Vzz_1e21_V_per_m2": 1.65, "asymmetry": 0.22, "isotope": "17O", "quadrupole_coupling_size_MHz": 1.02, "highest_NQR_line_MHz": 0.304}, "O2": {"Vzz_1e21_V_per_m2": -3.84, "asymmetry": 0.93, "isotope": "17O", "quadrupole_coupling_size_MHz": 2.38, "highest_NQR_line_MHz": 0.637}, "O3": {"Vzz_1e21_V_per_m2": -4.48, "asymmetry": 0.98, "isotope": "17O", "quadrupole_coupling_size_MHz": 2.77, "highest_NQR_line_MHz": 0.736}}}, "structure": {"cell": {"a": 4.957, "c": 9.88}, "sites": [["Bi", "2a", 0, 0, 0], ["Hf", "2a", 0, 0, 0.3297], ["Nb", "2a", 0, 0, 0.6647], ["O", "4c", 0.1744, 0.1744, 0.5005], ["O", "4c", 0.2033, 0.2033, 0.8012], ["O", "4c", 0.2127, 0.2127, 0.1791]], "relaxed_in": "r²SCAN", "starting_structure": "a calculated one from the Alexandria database"}, "ground_state": {"method": "r²SCAN", "program": "dft", "energy_above_hull_meV_per_atom": 93, "magnetic_order": "none"}, "notes_on_the_results": {"notes": ["By Löwdin's projections, Bi's p orbital along the axis of Vzz holds 0.52 electrons, and the two across it 0.50 each on average. These counts move charge from anions to cations, so they compare only between sites with like neighbours, and to about 0.03 electron. In our tests an imbalance of under 0.2 electron followed the gradient poorly.", "Where the asymmetry is near 1, Vzz's sign and axis say little.", "The remaining notes are on the crystal's structure and ground state.", "Without spin–orbit coupling, a wide gap in r²SCAN of an oxide of Bi is typically within about 10% of the measured edge of absorption."]}, "run_times": {"this_property": ["r²SCAN single point with electric field gradients (18 atoms, 192 k-points, 800 eV cutoff): 60 s on 4 vCPUs (AMD EPYC).", "r²SCAN single point (18 atoms, 192 k-points): 35 s on 4 vCPUs (AMD EPYC).", "Together these used 6.3 vCPU-minutes."]}}